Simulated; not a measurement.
{"fragment": "SiHF2", "formula": "SiHF2", "face": "HfSi(210)", "about": "Part of a network of reactions for the thermal atomic layer deposition of HfSi on itself. The slab was cut from the crystal at rev-vdW-DF2's lattice (a = 6.878, b = 3.778, c = 5.234 Å), and is 6.0 Å thick, with its lowest 42% of atoms held and Si outermost. In rev-vdW-DF2 it had the lowest surface energy of 39 endings of 9 low-index faces that aren't polar, each in its smallest cell, at chemical potentials midway between those of the film's equilibria with its two neighbouring solids. In rev-vdW-DF2's tests of this slab with Cl, CO and an adatom, a finer k-mesh than the energies' moved an energy of adsorption by up to 0.004 eV (0.2%), a wider cell (where the site was the same) by 0.009 eV (0.5%), and more held layers by 0.07 eV (4.1%), where the percentages are of those energies' mean size.", "method": "Plane-wave PAW DFT. rev-vdW-DF2 made the structures and vibrations, from starts that learned potentials proposed, and r²SCAN+rVV10, optB88-vdW and RPBE are single points on those structures. optB88-vdW is close kin to rev-vdW-DF2, so their agreement shows little, and RPBE has no dispersion, so it binds large fragments too weakly. A star marks what is adsorbed. Each fragment is alone in its cell on a clean face, where a film that grows is crowded and rough. Energies are electronic, with no zero-point energy unless they say so. The slab is Hf24Si24, with its lowest 20 atoms held, in a cell of 1.07 nm² by 22.5 Å, with a dipole correction. Its k-mesh is 2×2 shifted for structures and 3×3 for energies, which are extrapolated from a Gaussian smearing of 0.2 eV. Each energy had a search for lower electronic states. rev-vdW-DF2's also tested for a magnet, and the other methods have spin only where it found one. Free molecules and solids were relaxed in rev-vdW-DF2 too, in cells and meshes of their own, and each method has one cutoff for them and the slab. Atoms count as bonded within 1.22 times the sum of their covalent radii plus 0.1 Å, and hollows of different stacking aren't told apart. Wavenumbers are with the slab held still, so by the reduced mass the stretch of a bond to one of its atoms is too low, by up to about half where that atom is much the lighter.", "search": "The learned potential PET-MAD relaxed 112 starts, which were made by docking it at random sites. It then tried 64 changes to the lowest. Another learned potential relaxed 144 more starts. DFT relaxed 5 of the proposed structures.", "known_errors": ["Against 9 binding energies of H, O and small molecules on Ru, Rh and Ir, derived from measurements, the mean absolute error was 0.33 eV (29% of the mean size) in rev-vdW-DF2, 0.49 (43%) in r²SCAN+rVV10, 0.33 (29%) in optB88-vdW and 0.29 (25%) in RPBE. In rev-vdW-DF2, all of them were too strong. RPBE's error is mostly that of NH₃ and two alkanes, which it binds too weakly or not at all. In rev-vdW-DF2, 7 differences between them of over 0.2 eV (0.61 on average) were 25% off, and 100% had the right sign. So rev-vdW-DF2 missed our pass mark (0.2 eV and 25%, with differences under 50% off and 85% right in sign). Trends between faces are barely tested. No measured case had a halogen, a precursor or a large ligand, or was on Mo or a compound.", "A random 75 early fragments were searched again, about three times as hard and from another seed. In rev-vdW-DF2 that found a state over 0.1 eV lower (3% of a mean formation energy) in 6 of them, by at most 0.8 eV. The larger ones among them had had about 50 to 65 starts on PET-MAD, where later ones have 112."], "first_starts_that_became_something_else_on_PET-MAD": {"SiHF* + F*": 6}, "formation_energy_eV": {"reaction": "2 HF(g) + SiH4(g) → SiHF2* + 2.5 H2(g)", "rev-vdW-DF2": -3.31, "r²SCAN+rVV10": -3.47, "optB88-vdW": -3.43, "RPBE": -2.46, "range": "1.01 eV, 32% of their mean size (0.16 eV without RPBE)", "signs": "agree"}, "in_rev-vdW-DF2": {"bonded": "Si to 2 Hf; F to 1 Hf", "bonds_to_the_slab_Å": {"Si2–Hf(s)": [2.69, 3.11], "F4–Hf(s)": [2.18]}, "own_bonds_Å": {"F1–Si2": 1.64, "Si2–H3": 1.5, "Si2–F4": 1.79}, "bader_charge_e": -0.67, "bader_charges_e": {"F1": -0.88, "Si2": 1.7, "H3": -0.64, "F4": -0.85}, "work_function_eV": {"clean": 4.4, "with_it": 4.81}, "d_band_centre_of_the_bonded_atoms_when_clean_eV": 1.42, "largest_move_of_a_slab_atom_Å": 0.19, "wavenumbers_cm-1": "51 84 134 154 229 264 324 469 730 759 792 2085", "poses_and_their_eV_above_it_on_the_structures_mesh": [["Si to 2 Hf; F to 1 Hf", 0.0], ["F to 1 Hf (×2); Si to 2 Hf", 0.0], ["Si to 2 Hf; H to 1 Hf", 0.01], ["Si to 3 Hf and 1 Si; H to 1 Hf; F to 1 Hf", 0.05]], "structure_Å": "F1 0.00 0.00 2.38; Si2 0.37 1.44 1.69; H3 0.96 2.22 2.83; F4 -1.28 2.14 1.80; Hf(s) 1.27 1.41 -0.85; Hf(s) -1.67 2.74 -0.26"}, "run_times": ["a search for a fragment's poses with the learned potential PET-MAD (52 atoms): 159 s on 16 vCPUs (AMD EPYC).", "relaxations with a learned potential, and not DFT (52 atoms): 21 s on one shared H100.", "rev-vdW-DF2 relaxation of a slab, 6 runs (48 to 52 atoms): 40 to 170 s each on 16 vCPUs (AMD EPYC, Intel Xeon).", "rev-vdW-DF2 single point on a slab, with a search for lower electronic states, 4 runs (48 to 52 atoms): 25 to 248 s each on 16 vCPUs (AMD EPYC, Intel Xeon).", "r²SCAN+rVV10 single point on a slab, with a search for lower electronic states, 2 runs (48 to 52 atoms): 90 to 125 s each on 16 vCPUs (AMD EPYC, Intel Xeon).", "optB88-vdW single point on a slab, with a search for lower electronic states, 2 runs (48 to 52 atoms): 30 to 50 s each on 16 vCPUs (AMD EPYC).", "RPBE single point on a slab, with a search for lower electronic states, 2 runs (48 to 52 atoms): 24 to 34 s each on 16 vCPUs (AMD EPYC, Intel Xeon).", "rev-vdW-DF2 force constants of an adsorbate by finite differences in the DFT code (52 atoms): 309 s on 16 vCPUs (AMD EPYC)."]}